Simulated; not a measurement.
{"title": "H₂(g) + Cl* → H* + HCl(g), at a surface In atom on InAs(110)", "sort": "exchange with a surface group", "process": "epitaxy on InAs from the vapour, or its doping, pretreatment or contamination", "equation": "H₂(g) + Cl* → H* + HCl(g)", "surface": "InAs(110): unreconstructed, and the face of cleavage rather than the usual one of growth. It is clean but for the reacting site. The site is two bonded surface atoms (In and As), of which the first bears Cl and the second H. The step takes place at the first of those two atoms. In the equation, * marks a group on the surface.", "molecules": ["hydrogen"], "series": [{"series": "exchange with a surface group, as the reaction changes (crystal: InAs; face: (110); cover of the other sites: none; other atom's group: H; at a surface In atom)", "what_changes": "the reaction", "here": "H₂(g) + Cl* → H* + HCl(g)"}, {"series": "exchange with a surface group, as the crystal changes (reaction: H₂(g) + Cl* → H* + HCl(g); face: (110); cover of the other sites: none; other atom's group: H)", "what_changes": "the crystal", "here": "InAs, at a surface In atom"}], "method": {"slab": "The slab has 5 atomic layers, and was built at the bulk's r²SCAN+rVV10 lattice constants. Its lowest layer is held, as is the underside's ending of H. The top's reconstruction and cover were chosen, and weren't tested against others. For this record DFT relaxed all but the 24 held atoms of the slab's 74 (In₃₀As₃₀H₁₃Cl), in a periodic cell of 12.90 by 12.17 Å at 90° (1.57 nm²) that is 25 Å high.", "dft": "Plane-wave PAW DFT in our DFT code, with a cutoff of 510 eV (around which the plane waves fade out), a 2×2 mesh of k-points shifted from Γ by 0.5 and 0.5 of a step, Gaussian smearing of 0.02 eV and a dipole correction. Each gas is one molecule in a box, at the same cutoff. Structures were converged on r²SCAN+rVV10's own forces, to 0.03 eV/Å unless a doubt says otherwise, by our optimiser, in which a learned potential only chooses the next point. Each energy is then a single point with a search for lower electronic states, magnetic ones included. The values in HSE06-D3(BJ), rev-vdW-DF2, RPBE and ωB97M-V are such single points on r²SCAN+rVV10's structures, and not those methods' own minima or saddles. RPBE has no dispersion term, so can put a state that dispersion binds, as it does a large adsorbed molecule, far too high.", "search": "Paths were searched with the potential PET-MAD (PET-MAD-S 1.6, learned from r²SCAN without spin), with D3(BJ) added. From 1 choice of reacting atoms it relaxed 110 poses with the bonds half made, tried to climb from 18 of them to saddles, and drove the bonds from 10 other starts, and found 5 paths, repeats included. 2 of the lowest paths were then tried in DFT. The record gives one that runs downhill from the gas if there is one, and otherwise the lowest, preferring those without side reactions. Each saddle has a negative curvature in DFT, and was followed down on both sides. A lower path, or another reaction altogether, may exist. Any barrier between the gas and the path's start wasn't searched for in DFT.", "zero_point_terms": "They are harmonic, from the vibrations of 8 atoms at and around the reacting bonds, with all the others held. Each is for r²SCAN+rVV10's own states, and needn't suit a method whose value is between others.", "warnings": "The optimiser's points go through the program's interface for dynamics, which can warn of a trajectory's energy whenever the search jumps to an unrelated structure. A real change of electronic state at a given structure shows against its single point, and is then listed as a doubt."}, "known_errors": ["This sort of step hasn't been checked against measurements. Where 17 of our saddles' energies from the gas were set against experiments, mostly for small molecules on silicon and metals, r²SCAN+rVV10 was off by 0.38 eV on average (70% of their mean size), and too low in 16. On the same structures the error was 0.30 eV (55%) in rev-vdW-DF2, 0.28 eV (51%) in RPBE.", "In 94 random steps of this kind, a second search with two to four times the tries found a path more than 0.1 eV lower, or one with no barrier, in 6, where barriers averaged 1.0 eV. Six slower ones hadn't ended, and neither search can find a mechanism that wasn't among its routes.", "On our structures, mostly of non-metals, VASP's single points repeated 133 of r²SCAN+rVV10's barriers to 0.008 eV on average (1% of their mean size), and 159 reaction energies to 0.012 eV (1%). A finer k-mesh moved such values by under 0.01 eV on average (under 1%), and by 0.17 eV at most.", "Energies are electronic ones, extrapolated to no smearing, with no zero-point, thermal or entropy terms and no spin–orbit coupling. They hold for this slab and coverage, and the slab's size wasn't varied for this case."], "doubts": ["Some of these results are doubtful; see the notes after them."], "reacting_bonds": {"site_and_mechanism": "the molecule's H atom bonds to the surface group's Cl atom, and the rest of the molecule stays on the surface", "bonds_to_form": ["H76–Cl74"], "bonds_to_break": ["H75–H76"], "pairs_that_the_search_drew_together": ["H75–In8"], "bonds_free_to_break_or_stay": ["In8–Cl74"]}, "outcome": "One saddle was found on the path.", "values": [{"quantity": "barrier"}, {"quantity": "saddle's energy from the gas"}, {"quantity": "reverse barrier"}, {"quantity": "adsorption energy", "definition": "The energy of the adsorbed complex less that of the reactants apart. It's negative where the gas binds, before it reacts. Only places near the reacting sites were searched.", "eV": {"r²SCAN+rVV10": -0.11, "HSE06-D3(BJ)": -0.14, "rev-vdW-DF2": -0.09, "RPBE": 0.03, "ωB97M-V": -0.14}, "agreement": "The slab's 4 methods with dispersion agree on the sign, and span 0.05 eV, or 45% of r²SCAN+rVV10's value.", "zero_point_term_to_add_eV": {"r²SCAN+rVV10": 0.07}}, {"quantity": "reaction energy", "definition": "The energy of the products apart less that of the reactants apart. It's negative where the step releases energy. The surface after was relaxed from this path's end, and may not be in its lowest form.", "eV": {"r²SCAN+rVV10": 1.29, "HSE06-D3(BJ)": 1.25, "rev-vdW-DF2": 1.24, "RPBE": 1.05, "ωB97M-V": 1.22}, "agreement": "The slab's 4 methods with dispersion agree on the sign, and span 0.07 eV, or 5% of r²SCAN+rVV10's value. RPBE, without dispersion, has the same sign as r²SCAN+rVV10.", "zero_point_term_to_add_eV": {"r²SCAN+rVV10": 0.04}}, {"quantity": "reaction energy before anything leaves", "definition": "The energy of the path's end less that of the reactants apart.", "eV": {"r²SCAN+rVV10": 1.05, "HSE06-D3(BJ)": 0.97, "rev-vdW-DF2": 1.0, "RPBE": 0.99, "ωB97M-V": 1.04}, "agreement": "The slab's 4 methods with dispersion agree on the sign, and span 0.08 eV, or 8% of r²SCAN+rVV10's value. RPBE, without dispersion, has the same sign as r²SCAN+rVV10.", "zero_point_term_to_add_eV": {"r²SCAN+rVV10": 0.07}}, {"quantity": "desorption energy of what leaves", "definition": "The energy of the products apart less that of the path's end. It includes the surface's relaxation afterwards, and no barrier to it was searched for.", "eV": {"r²SCAN+rVV10": 0.24, "HSE06-D3(BJ)": 0.28, "rev-vdW-DF2": 0.24, "RPBE": 0.06, "ωB97M-V": 0.18}, "agreement": "The slab's 4 methods with dispersion agree on the sign, and span 0.10 eV, or 42% of r²SCAN+rVV10's value. RPBE, without dispersion, has the same sign as r²SCAN+rVV10.", "zero_point_term_to_add_eV": {"r²SCAN+rVV10": -0.03}}], "states": {"about": "All of these are r²SCAN+rVV10's, unless a key names another method. An atom's number is its place in the cell, and a bonded neighbour is any atom within about 1.3 times the sum of the covalent radii, which at a saddle can be a mere contact. Energies count from the surface before the step, with any arriving gas far away. An imaginary wavenumber is from DFT's curvature along a direction that the optimiser's model gave, so its size is a lower limit. Stiff vibrations are the harmonic ones above 1300 cm⁻¹, of the atoms around the reacting bonds alone. A slab's gap and edges are those of the whole thin slab at its k-points, surface states and underside included, so they aren't the material's own. Those points omit Γ, so they can overstate even the slab's gap, and serve only to compare states. Where a molecule has no bound empty level, its LUMO is a state of its box. The dipole is the whole cell's, and is positive where its positive end is on top.", "in_order": [{"state": "the surface before the step", "is": "a minimum", "lengths_Å": {"In8–Cl74": 2.39}, "stiff_vibrations_per_cm": [2186], "bonded_neighbours_Å": {"In8": "Cl74 2.39, As5 2.61, As20 2.63, As4 2.73", "Cl74": "In8 2.39"}, "bader_charges_e": {"In8": 1.03, "Cl74": -0.65}, "gap_eV": {"r²SCAN+rVV10": 1.83, "HSE06-D3(BJ)": 2.19}, "band_edges_from_the_vacuum_eV": {"r²SCAN+rVV10": {"highest_filled": -5.65, "lowest_empty": -3.82}, "HSE06-D3(BJ)": {"highest_filled": -5.82, "lowest_empty": -3.63}}, "dipole_e_Å": -0.14}, {"state": "the arriving gas", "is": "a molecule of H₂", "lengths_Å": {"H75–H76": 0.74}, "stiff_vibrations_per_cm": [4431], "bonded_neighbours_Å": {"H75": "H76 0.74", "H76": "H75 0.74"}, "bader_charges_e": {"H75": 0.0, "H76": 0.0}, "homo_lumo_gap_eV": {"r²SCAN+rVV10": 10.91, "HSE06-D3(BJ)": 11.48}}, {"state": "the adsorbed complex", "is": "a minimum off the path, the lowest that was found with the gas whole, which may lie at another site", "energy_eV": -0.11, "lengths_Å": {"H75–H76": 0.75, "H75–In7": 2.84, "H76–In7": 2.87}, "stiff_vibrations_per_cm": [2191, 4308], "bonded_neighbours_Å": {"In7": "As6 2.57, As19 2.58, As4 2.63", "H75": "H76 0.75", "H76": "H75 0.75"}, "bader_charges_e": {"In7": 0.8, "H75": -0.02, "H76": 0.02, "sum over the atoms from the gas": 0.0}, "gap_eV": {"r²SCAN+rVV10": 1.86, "HSE06-D3(BJ)": 2.2}, "dipole_e_Å": -0.09}, {"state": "the path's start", "is": "a minimum", "energy_eV": -0.05, "lengths_Å": {"H76–Cl74": 3.08, "H75–H76": 0.74, "H75–In8": 3.76, "In8–Cl74": 2.39}}, {"state": "the saddle", "is": "a saddle", "energy_eV": 1.57, "lengths_Å": {"H76–Cl74": 1.65, "H75–H76": 0.92, "H75–In8": 1.95, "In8–Cl74": 3.34}, "angles_deg": {"H75–H76–Cl74": 172, "In8–Cl74–H76": 38}, "imaginary_wavenumber_per_cm": 415, "stiff_vibrations_per_cm": [1325, 2009, 2189], "bonded_neighbours_Å": {"In8": "H75 1.95, As5 2.60, As20 2.64, As4 2.70", "Cl74": "H76 1.65", "H75": "H76 0.92, In8 1.95", "H76": "H75 0.92, Cl74 1.65"}, "bader_charges_e": {"In8": 0.96, "Cl74": -0.64, "H75": -0.31, "H76": 0.27}, "gap_eV": {"r²SCAN+rVV10": 1.8, "HSE06-D3(BJ)": 2.16}, "dipole_e_Å": -0.18}, {"state": "the path's end", "is": "a minimum", "energy_eV": 1.05, "lengths_Å": {"H76–Cl74": 1.31, "H75–H76": 1.54, "H75–In8": 1.76, "In8–Cl74": 4.58}, "stiff_vibrations_per_cm": [1631, 2186, 2485], "bonded_neighbours_Å": {"In8": "H75 1.76, As5 2.62, As20 2.64, As4 2.74", "Cl74": "H76 1.31", "H75": "In8 1.76", "H76": "Cl74 1.31"}, "bader_charges_e": {"In8": 0.91, "Cl74": -0.38, "H75": -0.37, "H76": 0.32}, "gap_eV": {"r²SCAN+rVV10": 1.85, "HSE06-D3(BJ)": 2.2}, "dipole_e_Å": -0.14}, {"state": "the surface after the step", "is": "a minimum", "lengths_Å": {"H75–In8": 1.73}, "stiff_vibrations_per_cm": [1755, 2179], "bonded_neighbours_Å": {"In8": "H75 1.73, As5 2.63, As20 2.65, As4 2.76", "H75": "In8 1.73"}, "bader_charges_e": {"In8": 0.9, "H75": -0.34}, "gap_eV": {"r²SCAN+rVV10": 1.85, "HSE06-D3(BJ)": 2.19}, "band_edges_from_the_vacuum_eV": {"r²SCAN+rVV10": {"highest_filled": -5.38, "lowest_empty": -3.53}, "HSE06-D3(BJ)": {"highest_filled": -5.53, "lowest_empty": -3.34}}, "dipole_e_Å": 0.11}, {"state": "the leaving gas", "is": "a molecule of HCl", "lengths_Å": {"H76–Cl74": 1.28}, "stiff_vibrations_per_cm": [2970], "bonded_neighbours_Å": {"Cl74": "H76 1.28", "H76": "Cl74 1.28"}, "bader_charges_e": {"Cl74": -0.29, "H76": 0.29}, "homo_lumo_gap_eV": {"r²SCAN+rVV10": 7.77, "HSE06-D3(BJ)": 8.29}}]}, "structures": {"about": "Positions in Å of the reacting groups and the atoms that hold them, with the vacuum along +z. The slab is periodic in its plane, so two bonded atoms may be printed a cell apart. The minima and saddles are r²SCAN+rVV10's.", "the path's start": "As4 2.19 4.61 15.84; As5 6.48 4.20 16.33; In8 4.56 5.94 15.99; As20 4.32 7.47 13.87; Cl74 4.29 7.40 17.86; H75 4.09 3.87 19.10; H76 4.08 4.61 19.15", "the saddle": "As4 2.11 4.53 15.76; As5 6.51 4.15 16.32; In8 4.50 5.76 15.97; As20 4.32 7.47 13.98; Cl74 4.53 8.48 17.91; H75 4.01 5.98 17.85; H76 4.16 6.88 17.94", "the path's end": "As4 2.21 4.63 15.85; As5 6.45 4.24 16.33; In8 4.56 6.03 16.08; As20 4.32 7.47 13.88; Cl74 4.31 9.23 19.35; H75 4.32 7.07 17.48; H76 4.32 8.27 18.45"}, "notes_on_the_results": {"doubts": ["Another proposed path, which might be lower, came to nothing in DFT. It reacted in another way first."]}, "run_times": ["relaxations with the learned potential PET-MAD and D3(BJ) (74 atoms): 35 s on 8 vCPUs (AMD EPYC).", "search for the step's paths with the learned potential PET-MAD and D3(BJ) (76 atoms): 1,328 s on 16 vCPUs (Intel Xeon).", "r²SCAN+rVV10 relaxation in our DFT code, with the learned potential PET-MAD choosing the steps, 5 runs (74 to 76 atoms): 55 to 122 s each on 16 vCPUs (AMD EPYC, Intel Xeon).", "r²SCAN+rVV10 single point in our DFT code, with a search for lower electronic states, 8 runs (74 to 76 atoms): 119 to 226 s each on 16 vCPUs (AMD EPYC, AMD EPYC 9755, Intel Xeon 6975P-C).", "r²SCAN+rVV10 relaxation of a molecule in our DFT code, with the learned potential PET-MAD choosing the steps, 2 runs (2 atoms): 15 to 18 s each on 8 vCPUs (AMD EPYC).", "r²SCAN+rVV10 single point of a molecule in our DFT code, with a search for lower electronic states, 2 runs (2 atoms): 17 to 18 s each on 8 vCPUs (AMD EPYC).", "r²SCAN+rVV10 search for saddles and their ends in our DFT code, with the learned potential PET-MAD choosing the steps (76 atoms): 2,574 s on 16 vCPUs (AMD EPYC).", "rev-vdW-DF2 single point of a molecule in our DFT code, with a search for lower electronic states, 2 runs (2 atoms): 9 to 37 s each on 8 vCPUs (AMD EPYC, Intel Xeon).", "RPBE single point of a molecule in our DFT code, with a search for lower electronic states, 2 runs (2 atoms): 6 to 8 s each on 8 vCPUs (AMD EPYC).", "HSE06-D3(BJ) single point of a molecule in our DFT code, with a search for lower electronic states, 2 runs (2 atoms): 9 to 13 s each on 8 vCPUs (AMD EPYC).", "ωB97M-V single point of a molecule in our DFT code, with a search for lower electronic states, 2 runs (2 atoms): 22 to 94 s each on 8 vCPUs (AMD EPYC, Intel Xeon).", "rev-vdW-DF2 single point in our DFT code, with a search for lower electronic states (74 atoms): 239 s on 16 vCPUs (Intel Xeon).", "RPBE single point in our DFT code, with a search for lower electronic states (74 atoms): 64 s on 16 vCPUs (AMD EPYC).", "HSE06-D3(BJ) single point in our DFT code, with a search for lower electronic states (74 atoms): 30 s on one H100.", "ωB97M-V single point in our DFT code, with a search for lower electronic states (74 atoms): 74 s on one H100.", "rev-vdW-DF2 single points on 4 structures in our DFT code, with a search for lower electronic states (76 atoms): 570 s on 16 vCPUs (AMD EPYC 9755).", "RPBE single points on 4 structures in our DFT code, with a search for lower electronic states (76 atoms): 458 s on 16 vCPUs (AMD EPYC 9755).", "HSE06-D3(BJ) single points on 4 structures in our DFT code, with a search for lower electronic states (76 atoms): 106 s on one H100.", "ωB97M-V single points on 4 structures in our DFT code, with a search for lower electronic states (76 atoms): 276 s on one H100.", "r²SCAN+rVV10 force constants by finite differences in our DFT code, 5 runs (74 to 76 atoms): 852 to 1,664 s each on 16 vCPUs (AMD EPYC 9755, Intel Xeon, Intel Xeon 6975P-C).", "r²SCAN+rVV10 force constants by finite differences in our DFT code, 2 runs (2 atoms): 22 to 25 s each on 8 vCPUs (AMD EPYC)."]}